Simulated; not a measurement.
{"series": "Exchange of OMe in Ga(OMe)3 with a co-reactant, in the gas", "what_changes": "the co-reactant", "about": "These values are gathered from the members' own records, and the series may have further members that aren't given here. A pair of members is compared in the methods that have both. The methods disagree on it if two put it in opposite orders, each by more than any stated margin, and it's otherwise too close to tell if one is within that margin. Signs are counted likewise. A percentage is null where the mean size is within the margin. Agreement between methods doesn't show that they're right.", "quantities": [{"quantity": "the reaction's enthalpy at 298 K, in kJ/mol", "methods_and_checks": ["Single points, in Gaussian bases, on PBE0-D3(BJ) structures, with shared vibrational and spin–orbit terms. CCSD(T) is in a triple-zeta basis, with MP2's correction to quadruple zeta. A member may never have been made. The check that follows covers only the members that are marked as within it. On 30 measured exchange enthalpies (nearly all the mean, per ligand, of replacing all of a centre's halides, methyls or hydrides with HF or water), ωB97M-V is off by a mean of 5 kJ/mol (11%), and passes the marks that were set beforehand."], "members": [{"member": "HF, which leaves F on the centre and gives H–OMe", "ωB97M-V": -28.4, "PBE0-D3(BJ)": -27.8, "r²SCAN-D4": -30.2, "ωB97M(2)": -26.2, "CCSD(T)": -21.2}, {"member": "NH3, which leaves NH2 on the centre and gives H–OMe", "ωB97M-V": 12.3, "PBE0-D3(BJ)": 10.9, "r²SCAN-D4": 16.0, "ωB97M(2)": 15.3, "CCSD(T)": 14.3}, {"member": "H2O, which leaves OH on the centre and gives H–OMe", "ωB97M-V": -3.3, "PBE0-D3(BJ)": -3.7, "r²SCAN-D4": -3.0, "ωB97M(2)": -2.5, "CCSD(T)": -1.4}, {"member": "H2S, which leaves SH on the centre and gives H–OMe", "ωB97M-V": -37.7, "PBE0-D3(BJ)": -44.5, "r²SCAN-D4": -38.8, "ωB97M(2)": -35.7, "CCSD(T)": -34.4}], "agreement": {"margin": 4.0, "all methods": {"on_each_member's_sign": {"agree": 3, "disagree": 0, "too_close_to_tell": 1}, "on_each_pair's_order": {"agree": 6, "disagree": 0}}, "PBE0-D3(BJ) against ωB97M-V": {"on_each_member's_sign": {"agree": 3, "disagree": 0, "too_close_to_tell": 1}, "on_each_pair's_order": {"agree": 6, "disagree": 0}, "mean_difference": -2.0, "mean_absolute_difference_as_percent_of_the_mean_size": 11.3, "mean_absolute_difference_in_changes_between_members_as_percent_of_their_mean_size": 13.2}, "r²SCAN-D4 against ωB97M-V": {"on_each_member's_sign": {"agree": 3, "disagree": 0, "too_close_to_tell": 1}, "on_each_pair's_order": {"agree": 6, "disagree": 0}, "mean_difference": 0.275, "mean_absolute_difference_as_percent_of_the_mean_size": 8.4, "mean_absolute_difference_in_changes_between_members_as_percent_of_their_mean_size": 10.2}, "ωB97M(2) against ωB97M-V": {"on_each_member's_sign": {"agree": 3, "disagree": 0, "too_close_to_tell": 1}, "on_each_pair's_order": {"agree": 6, "disagree": 0}, "mean_difference": 2.0, "mean_absolute_difference_as_percent_of_the_mean_size": 9.8, "mean_absolute_difference_in_changes_between_members_as_percent_of_their_mean_size": 3.9}, "CCSD(T) against ωB97M-V": {"on_each_member's_sign": {"agree": 3, "disagree": 0, "too_close_to_tell": 1}, "on_each_pair's_order": {"agree": 6, "disagree": 0}, "mean_difference": 3.6, "mean_absolute_difference_as_percent_of_the_mean_size": 17.6, "mean_absolute_difference_in_changes_between_members_as_percent_of_their_mean_size": 9.8}}}, {"quantity": "the saddle point's enthalpy over the separate reactants at 298 K, in kJ/mol", "methods_and_checks": ["Single points, in Gaussian bases, on PBE0-D3(BJ) structures, with shared vibrational and spin–orbit terms. CCSD(T) is in a triple-zeta basis, with MP2's correction to quadruple zeta. A member may never have been made. The check that follows covers only the members that are marked as within it. A check on 9 measured activation energies (of β-hydride elimination from alkyls of B, Al and Ga, and of the decay of SiH4, Si2H6 and GeH4) missed its marks, as only 5 gave a saddle in PBE0. With ωB97M-V added for such saddles, 9 of the same cases give one, and ωB97M-V is off by a mean of 10 kJ/mol (6.3%), and most on Si2H6, whose saddle lies under its products. Its changes between like molecules are 83% off, and too few are clear for a verdict. Any complex of the two reactants isn't calculated here. Where a Lewis acid meets a base such as NH3 or H2O, the barrier from their complex can be higher by 100 kJ/mol or more."], "members": [{"member": "NH3, which leaves NH2 on the centre and gives H–OMe", "note": "The saddle lies below the separate reactants, which first bind to each other. In enthalpy the saddle lies below the separate products, so parting those takes more than this barrier.", "ωB97M-V": -25.1, "PBE0-D3(BJ)": -34.1, "r²SCAN-D4": -36.1, "ωB97M(2)": -21.9, "CCSD(T)": -23.8}, {"member": "H2O, which leaves OH on the centre and gives H–OMe", "note": "The saddle lies below the separate reactants, which first bind to each other. In enthalpy the saddle lies below the separate products, so parting those takes more than this barrier.", "ωB97M-V": -36.2, "PBE0-D3(BJ)": -41.3, "r²SCAN-D4": -48.2, "ωB97M(2)": -33.2, "CCSD(T)": -33.8}, {"member": "H2S, which leaves SH on the centre and gives H–OMe", "note": "The saddle lies below the separate reactants, which first bind to each other.", "ωB97M-V": -19.3, "PBE0-D3(BJ)": -34.1, "r²SCAN-D4": -38.3, "ωB97M(2)": -18.0, "CCSD(T)": -17.5}], "agreement": {"margin": 4.0, "all methods": {"on_each_member's_sign": {"agree": 3, "disagree": 0}, "on_each_pair's_order": {"agree": 2, "disagree": 0, "too_close_to_tell": 1}}, "PBE0-D3(BJ) against ωB97M-V": {"on_each_member's_sign": {"agree": 3, "disagree": 0}, "on_each_pair's_order": {"agree": 2, "disagree": 0, "too_close_to_tell": 1}, "mean_difference": -9.63, "mean_absolute_difference_as_percent_of_the_mean_size": 35.9, "mean_absolute_difference_in_changes_between_members_as_percent_of_their_mean_size": 57.4}, "r²SCAN-D4 against ωB97M-V": {"on_each_member's_sign": {"agree": 3, "disagree": 0}, "on_each_pair's_order": {"agree": 2, "disagree": 0, "too_close_to_tell": 1}, "mean_difference": -14.0, "mean_absolute_difference_as_percent_of_the_mean_size": 52.1, "mean_absolute_difference_in_changes_between_members_as_percent_of_their_mean_size": 47.3}, "ωB97M(2) against ωB97M-V": {"on_each_member's_sign": {"agree": 3, "disagree": 0}, "on_each_pair's_order": {"agree": 2, "disagree": 0, "too_close_to_tell": 1}, "mean_difference": 2.5, "mean_absolute_difference_as_percent_of_the_mean_size": 9.3, "mean_absolute_difference_in_changes_between_members_as_percent_of_their_mean_size": 11.2}, "CCSD(T) against ωB97M-V": {"on_each_member's_sign": {"agree": 3, "disagree": 0}, "on_each_pair's_order": {"agree": 3, "disagree": 0}, "mean_difference": 1.83, "mean_absolute_difference_as_percent_of_the_mean_size": 6.8, "mean_absolute_difference_in_changes_between_members_as_percent_of_their_mean_size": 6.5}}}]}